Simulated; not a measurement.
{"formula": "La2CoMnO6", "space_group": "R-3", "property": "refractive index and optical absorption", "method": {"name": "r²SCAN+U by independent particles, moved to HSE06's gap, without excitons, local fields, phonons or spin–orbit coupling", "program": "dft", "known_error": "We have no test on magnets, and in our tests on 54 other crystals with direct gaps over 1.2 eV, it missed the refractive index measured below the gap by 3% on average."}, "notes": ["In a magnet one shift for all transitions is crude, and those within an ion's own shell, which colour many such crystals, are missing. r²SCAN+U misplaces the f levels of La, so the transitions from or to them are unreliable.", "The onsets share the error of HSE06's gap. In our tests on 44 magnetic insulators of 3d metals, HSE06 missed the measured gap, mostly an edge of absorption, by 0.7 eV on average, and was usually too wide.", "Coordinates of k are in the reciprocal axes of the conventional cell.", "The remaining notes are on the crystal's structure and ground state.", "In our tests on oxides, the gap in r²SCAN with a U missed measured ones by 0.5 eV on average, and was about as often too wide as too narrow.", "r²SCAN+U can choose the wrong magnetic order, or give one to a crystal that really has none."], "caution": "Some of these results are doubtful; see the notes after them.", "values": {"refractive_index_at_long_wavelengths": 2.44, "electronic_permittivity": 5.94, "refractive_index_at_589_nm": 2.64, "refractive_index_at_589_nm_by_polarisation": {"across c": 2.66, "along c": 2.61}, "birefringence_at_long_wavelengths": 0.045, "birefringence_at_589_nm": 0.044, "abbe_number": null, "onset_of_direct_absorption_at_1_per_μm_eV": 3.01, "onset_above_band_gap_eV": 0.58, "onset_of_direct_absorption_at_10_per_μm_eV": 3.06, "direct_absorption_at_589_nm_per_μm": 0, "efficiency_of_an_ideal_solar_cell_0.5_μm_thick_by_direct_absorption_percent": 3.4}, "measured": ["Measured on La2CoMnO6 (monoclinic double perovskite, P21/c): electronic permittivity 3.84 (ceramic, 300 K, infrared reflectivity).", "Measured on La2CoMnO6 (monoclinic ordered double perovskite, P21/c): electronic permittivity 4.9 (ceramic, 300 K, infrared reflectivity fit)."], "structure": {"cell": {"a": 5.541, "c": 13.311}, "sites": [["La", "6c", 0, 0, 0.2511], ["Co", "3a", 0, 0, 0], ["Mn", "3b", 0, 0, 0.5], ["O", "18f", 0.0142, 0.444, 0.2481]], "relaxed_in": "r²SCAN+U (U = 2.3 eV on Co and 1.7 eV on Mn)", "starting_structure": "a calculated one from the Open Quantum Materials Database"}, "ground_state": {"method": "r²SCAN+U", "program": "dft", "energy_above_hull_meV_per_atom": 0, "magnetic_order": "ferromagnetic"}, "notes_on_the_results": {"notes": ["Every transition is moved up by 0.92 eV, which makes the least direct gap 3.01 eV, as in HSE06. The band gap in HSE06 is 2.44 eV, and without phonons nothing is absorbed between the two.", "The transition across r²SCAN+U's least direct gap, at the zone-boundary point k = (0.5, 0, 0.5), is allowed: its Kane energy 2|p|²/m is 1.3 eV, as a mean over polarisations (1.7 across c and 0.33 along c). Another strong transition lies only 0.12 eV higher, and isn't counted.", "The polarisations' onsets lie close together: their spread, from where one reaches 1 per μm to where all do, is 0.01 eV.", "Up to 10 eV, the mean ε₂, smoothed, has peaks of 9.3 at 3.2 eV and 4.5 at 7.2 eV.", "The mean index rises by 0.2451 from 656 to 486 nm, for an Abbe number of 6.7, which doesn't count, since the crystal absorbs at or near those wavelengths.", "Sunlight (AM1.5G) offers 7.0 mA/cm² above the band gap of 2.44 eV, of which a film 500 nm thick on a mirror, with no reflection at its front, absorbs 1.8. With only the radiative loss of a perfect absorber with that gap, a film's efficiency would be 3.4%. That counts only direct absorption. With so indirect a gap a real film also absorbs with a phonon's help, as silicon does, and could be far more efficient."]}, "run_times": {"this_property": ["HSE06 single point with band energies, 2 runs (10 atoms, 4×4×4 k-mesh, bands at 2 k-points, spin-polarised): 39 to 48 s each on 16 vCPUs (AMD EPYC).", "PBEsol+U single point, 2 runs (10 atoms, 3×3×3 k-mesh, spin-polarised): 3 to 7 s each on 4 vCPUs.", "PBEsol+U search for the lowest filling of the orbitals (10 atoms, 3×3×3 k-mesh, spin-polarised, light settings): 13 s on 4 vCPUs (AMD EPYC).", "r²SCAN+U single point with independent-particle optics, 2 runs (10 atoms, 8×8×8 k-mesh, spin-polarised): 26 s (1 k-point for the optics, 49 empty bands) and 3.2 min (62 empty bands) on 16 vCPUs (AMD EPYC).", "Together these used 83 vCPU-minutes."]}}